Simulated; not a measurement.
{"formula": "Ba2NCl", "space_group": "R-3m", "property": "band gap under pressure", "method": {"name": "r²SCAN+rVV10, from cells of slightly less and more volume with the shape and atoms relaxed, at 0 K", "program": "dft", "known_error": "In our tests of r²SCAN on nine mostly stiff crystals without moments, the gap's dE/d ln V was on average 1.0 eV from the measured one and its dE/dP 7 meV per GPa, though a soft crystal's error per GPa can be many times that."}, "notes": ["The remaining notes are on the crystal's structure and ground state.", "The gap in r²SCAN+rVV10 is typically 20 to 30% too narrow, by our tests."], "values": {"gap_slope_with_pressure_meV_per_GPa": -52.9, "gap_slope_with_log_volume_eV": 2.49, "least_direct_gap_slope_with_log_volume_eV": 2.49, "hydrostatic_bulk_modulus_GPa": 47.0}, "structure": {"cell": {"a": 4.075, "c": 22.747}, "sites": [["Ba", "6c", 0, 0, 0.2686], ["N", "3a", 0, 0, 0], ["Cl", "3b", 0, 0, 0.5]], "relaxed_in": "r²SCAN+rVV10", "starting_structure": "a calculated one from the Materials Project"}, "ground_state": {"method": "r²SCAN+rVV10", "program": "dft", "energy_above_hull_meV_per_atom": 0, "band_gap_eV": 1.17, "magnetic_order": "none"}, "notes_on_the_results": {"notes": ["With 2% less and more volume (steps of 0.02 in ln V), and the shape and atoms relaxed, the pressure changes by +0.98 and −0.90 GPa, which is a bulk modulus of 47.0 GPa. Each 1% of volume changes a by 0.37% and c by 0.26%.", "The r²SCAN+rVV10 gap changes by −51 meV when squeezed and by +48 meV when stretched, so dE/d ln V is 2.49 eV and dE/dP is −52.9 meV per GPa.", "The gap stays direct, so the least direct gap has nearly the same slope."]}, "run_times": {"this_property": ["r²SCAN+rVV10 relaxation in a fixed cell, 5 runs (4 atoms, 392 k-points): from 6 s (1 step) to 12 s (3 steps) on 4 vCPUs (AMD EPYC), summing to 46 s.", "r²SCAN+rVV10 single point with band energies, 3 runs (4 atoms, 100 k-points, bands at 39 k-points): 5 to 8 s each on 4 vCPUs (AMD EPYC), summing to 20 s.", "Together these used 4.4 vCPU-minutes."]}}